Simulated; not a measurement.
{"formula": "In2Te5", "space_group": "Cc", "property": "Pockels effect", "method": {"name": "r²SCAN perturbation theory for χ⁽²⁾, the Raman tensors and the Born charges, and r²SCAN+rVV10 finite displacements for the vibrations at Γ, in a clamped cell at 0 K and at low optical frequency", "program": "The DFT code, with our own scripts for combining those by Veithen, Gonze and Ghosez's formula", "known_error": "The error of these figures isn't known, since our tests against measurement counted no such run."}, "notes": ["The values leave out spin–orbit coupling.", "The remaining notes are on the crystal's structure and ground state.", "Without spin–orbit coupling, a narrow gap in r²SCAN+rVV10 of a compound of Sb, Te, Hg or Tl can be too wide as well as too narrow."], "caution": "Some of these results are doubtful; see the notes after them.", "values": {"largest_r_pm_per_V": null, "largest_n3r_pm_per_V": null, "largest_n3r_over_the_permittivity_along_the_field_pm_per_V": null}, "structure": {"cell": {"a": 4.338, "b": 16.612, "c": 13.643, "beta": 91.4}, "sites": [["In", "4a", 0, 0.0025, 0], ["In", "4a", 0.0141, 0.3848, 0.1695], ["Te", "4a", 0.0149, 0.0099, 0.7114], ["Te", "4a", 0.0264, 0.3064, 0.5896], ["Te", "4a", 0.4625, 0.3408, 0.4364], ["Te", "4a", 0.4863, 0.2699, 0.7405], ["Te", "4a", 0.4949, 0.1026, 0.4582]], "relaxed_in": "r²SCAN+rVV10", "starting_structure": "a calculated one from the Materials Project"}, "ground_state": {"method": "r²SCAN+rVV10", "program": "dft", "energy_above_hull_meV_per_atom": 0, "magnetic_order": "none"}, "notes_on_the_results": {"notes": ["This run failed a check, so its figures are only in these notes, as calculated, and aren't given as values. The program's own bound on the numerical error of its third-order response, in r²SCAN, stayed over a quarter of the largest entry on the meshes that were tried.", "The electrons' response keeps r²SCAN's own gap, which is about 1.2 eV on its k-mesh, though a mesh can miss the band edges. The cell is clamped, as above its acoustic resonances, so the part that a piezoelectric strain adds is left out.", "r in pm/V, with its electrons' and its ions' parts in brackets, and x along a, y along b and z normal to both: r₁₁ = +57.5 (+6.18, +51.3), r₃₁ = +13.9 (+0.55, +13.3), r₃₃ = −3.61 (−3.53, −0.07), r₄₂ = −1.15 (−0.37, −0.79), r₁₃ = −0.74 (−1.01, +0.27), r₆₂ = +0.48 (+0.14, +0.34), and the other independent entries are smaller.", "The largest coefficient for any polarisation of the light and direction of the field is 57.5 pm/V, for light polarised along a and a field along a. The clamped permittivity along that field is 77.9.", "Of that coefficient, taken as positive, the electrons give +6.19 pm/V and the ions +51.3. The ions' largest parts come from the vibrations at 53 cm⁻¹ (+31.2 pm/V, with its kinetic energy 90% on Te), 33 cm⁻¹ (+7.69 pm/V, with 64% on Te and 36% on In) and 33 cm⁻¹ (+5.83 pm/V, with 76% on Te and 24% on In).", "The electrons' refractive index n at low frequency is 3.088 for light polarised along b; 3.278 at θ = 4° from z and φ = 180° from x; 3.878 at θ = 86° from z and φ = 0° from x (x lies along a, and z is normal to a and b). A field E changes the refractive index n by −n³rE/2.", "The product n³r reaches 3350 pm/V, for about the same light and field as r.", "The ratio of n³r to the clamped permittivity along the field reaches 60.2 pm/V, for light polarised along a and a field at θ = 26° from z and φ = 180° from x. There n is 3.875, the clamped permittivity is 24.6, and r is 25.4 pm/V, of which the electrons give +3.57 pm/V and the ions +21.9. The ions' largest parts come from the vibrations at 53 cm⁻¹ (+13.1 pm/V, with its kinetic energy 90% on Te) and 33 cm⁻¹ (+3.18 pm/V, with 64% on Te and 36% on In).", "The k-points, the basis and the real-space grids leave an error of up to about 120% of the largest entry of χ⁽²⁾ or of the Raman tensors. That is the program's own bound, whose part from the k-points was 2 to 25 times the true error in our tests."]}, "run_times": {"this_property": ["r²SCAN DFPT Raman tensors and χ⁽²⁾ with their ground state (14 atoms, 24 k-points, 96-point k-mesh for the field's response in a reduced basis): 31 min on 16 vCPUs (AMD EPYC).", "r²SCAN DFPT Raman tensors and χ⁽²⁾ with their ground state, stopped by an error (14 atoms, 147 k-points): 9.3 min on 16 vCPUs (AMD EPYC).", "r²SCAN+rVV10 finite-difference Γ-point phonons with their ground state, 2 runs (14 atoms): 30 min (81 k-points) and 63 min (180 k-points) on 16 vCPUs (AMD EPYC).", "r²SCAN DFPT permittivity and Born charges with their ground state (14 atoms, 81 k-points, 864-point k-mesh for the field's response in a reduced basis): 17 min on 32 vCPUs (Intel Xeon).", "Together these used 44 vCPU-hours."]}}